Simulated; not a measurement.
{"formula": "Cs3MgBr6", "space_group": "Cmc2_1", "property": "orbital make-up of the electronic states", "method": {"name": "r²SCAN+rVV10, with Löwdin's projections of the states", "program": "our DFT code", "known_error": "In our tests on 61 crystals, our DFT code and VASP agreed within 0.05 eV on a centre and 1 point on a share nine times in ten, but another choice of orbitals often changes a share by 10 to 60% of itself, and typically moves a centre by 0.1 eV, or by 0.3 for an early metal's d and 0.7 for a metal's p."}, "notes": ["Our DFT code projects the states on free atoms' orbitals, made orthogonal by Löwdin's method, and our own script averages over energy, so counts and shares are approximate.", "A shell's centre is the mean energy of the middle 80% of its filled states, over all its element's atoms, and its marks are the means around their 10% and 90% points. Its count includes its share of the bonds, so a formally empty shell has one too.", "Energies are from the Fermi level, and states are counted down to −17 eV. A shell may have gaps between its marks, so its centre is a mean and needn't be a level. Weight in a distant band can pull a mark far out, and the centre too.", "Densities of states are of both spins, and are converged to about 5%, except beside narrow peaks and in dips. Those at the Fermi level are averaged over about 0.1 eV, so beside a steep edge they take in its tail.", "The empty d shell of Cs isn't projected on, though those of Ca, Sr and Ba are. So the other atoms' figures take in part of that weight, and can read up to about a fifth higher than they would beside one of those three.", "The rest of the states lies in shells that aren't named, such as most elements' outer s, or in no orbital, as between the atoms. Most metals' empty p shells aren't projected on, so their neighbours' counts and shares take in part of that weight.", "These states are calculated without spin–orbit coupling, which would split Br 4p and Cs 5p."], "caution": "The crystal's structure or ground state is in some doubt; see the notes after the results.", "values": {"filled_shells": {"Cs 5p": {"electrons_per_atom": 6.0, "centre_eV": -7.79, "lower_mark_eV": -7.9, "upper_mark_eV": -7.7}, "Br 4p": {"electrons_per_atom": 5.6, "centre_eV": -2.11, "lower_mark_eV": -3.4, "upper_mark_eV": -1.3}}, "states_at_the_fermi_level_per_eV_per_atom": 0.047, "mean_states_per_eV_per_atom_in_ranges_from_the_fermi_level": {"−1.5 to 0 eV": 0.38, "−0.3 to 0 eV": 0.047, "0 to 0.3 eV": 0.049, "0 to 1.5 eV": 0.067}, "shares_at_the_fermi_level_percent": {"Br 4p": 97, "the rest": 3}, "states_at_the_fermi_level_per_eV_per_atom_of_its_element": {"Br 4p": 0.075}}, "structure": {"cell": {"a": 15.378, "b": 19.381, "c": 5.851}, "sites": [["Cs", "4a", 0, 0.1175, 0], ["Cs", "8b", 0.183, 0.3835, 0.0279], ["Mg", "4a", 0, 0.2942, 0.5576], ["Br", "4a", 0, 0.2892, 0.1274], ["Br", "4a", 0, 0.4217, 0.6199], ["Br", "8b", 0.1398, 0.2325, 0.6351], ["Br", "8b", 0.1582, 0.0012, 0.2649]], "relaxed_in": "r²SCAN+rVV10", "starting_structure": "a calculated one from the Alexandria database"}, "ground_state": {"method": "r²SCAN+rVV10", "program": "our DFT code", "energy_above_hull_meV_per_atom": 105, "magnetic_order": "none"}, "notes_on_the_results": {"notes": ["Within 1.5 eV of the Fermi level the density of states, per eV and atom and averaged over about 0.1 eV, is highest (1.46) at the lower end of that range. Within 1.5 eV of the Fermi level it is lowest (0.000) at the upper end of that range.", "The remaining notes are on the crystal's structure and ground state.", "In our runs, under 1% of the halogen-rich crystals that began from a measured structure were metals without moments. So the real crystal may distort, split its valences or take moments, and have a gap, though HSE06 seldom opened one in such a metal's own structure."]}, "run_times": {"this_property": ["Our DFT code, r²SCAN+rVV10 single point with density of states (20 atoms, 54 k-points, 396-point k-mesh for the density of states): 75 s on 16 vCPUs (AMD EPYC)."]}}